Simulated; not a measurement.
{"formula": "SrGd2O4", "space_group": "Fd-3m", "property": "relaxed structure and formation energy", "method": {"name": "r²SCAN", "program": "dft", "known_error": "On oxides and halides in our tests, it missed measured formation enthalpies by 0.07 eV per atom and volumes by 1% on average. Its competing phases and elements may have used any of our builds. Put on one zero, their energies agreed within 0.13 meV per atom in nine of ten, but about one magnetic run in fifty ended in another state."}, "notes": ["A learned potential took the relaxation's first steps, and DFT finished it. No distortion of lower symmetry was looked for, except any that an order of spins or orbitals brings, so the crystal may be unstable against one.", "The hull is built from a list of measured and predicted phases of these elements, in the same method. Most of those were relaxed by a learned potential and then loosely by DFT, which in a few left the potential's cell as it was.", "The gap in r²SCAN is typically 20 to 30% too narrow, by our tests.", "r²SCAN can choose the wrong magnetic order, or give one to a crystal that really has none."], "structure": {"origin_choice": 2, "cell": {"a": 9.913}, "sites": [["Sr", "8a", 0.125, 0.125, 0.125], ["Gd", "16d", 0.5, 0.5, 0.5], ["O", "32e", 0.2661, 0.2661, 0.2661]], "relaxed_in": "r²SCAN", "before_relaxation": {"source": "a guess, made by putting other elements into a known structure and scaling its cell", "space_group": "Fd-3m", "origin_choice": 2, "cell": {"a": 9.915}, "sites": [["Sr", "8a", 0.125, 0.125, 0.125], ["Gd", "16d", 0.5, 0.5, 0.5], ["O", "32e", 0.2619, 0.2619, 0.2619]]}}, "values": {"formation_energy_eV_per_atom": -3.483, "energy_above_hull_meV_per_atom": 26, "cohesive_energy_eV_per_atom": 6.51, "band_gap_eV": 3.82, "gap_is_direct": false, "least_direct_gap_eV": 4.05, "density_g_per_cm3": 6.36, "volume_Å3_per_atom": 17.4, "magnetic_order": "antiferromagnetic", "kind_of_order_is_decided_in_this_method": true, "net_moment_μB_per_formula_unit": 0.0, "dimensions_of_bonding": 3, "is_polar": false, "nearest_neighbours_Å": {"Gd–O": 2.33, "Sr–O": 2.42}, "neighbours": {"Sr": "4 O at 2.42 Å [SrO₄ tetrahedron]", "Gd": "6 O at 2.33 Å [GdO₆ octahedron, angles 82 to 98°]", "O": "3 Gd at 2.33 Å and 1 Sr at 2.42 Å"}, "shortest_distances_of_other_pairs_Å": {"Gd–Gd": 3.5}, "lowest_mixture_of_other_formulas": [{"formula": "Gd2O3", "space_group": "Ia-3", "share_of_atoms": 0.714, "formation_energy_eV_per_atom": -3.722, "structure_is_from": "the Materials Project"}, {"formula": "SrO", "space_group": "Fm-3m", "share_of_atoms": 0.286, "formation_energy_eV_per_atom": -2.976, "structure_is_from": "the Materials Project"}], "energy_above_that_mixture_meV_per_atom": 25}, "measured": ["Measured on SrGd2O4 (Pnma): volume 15.12 Å³/atom (diffraction)."], "notes_on_the_results": {"notes": ["Through its 4 O, Sr shares corners with 12 Gd. Through its 6 O, Gd shares edges with 6 Gd, and corners with 6 Sr.", "The formation energy is relative to fcc Sr (ferromagnetic in r²SCAN, unlike the real metal; the moments lower that metal by about 8 meV per Sr atom), ferromagnetic hcp Gd and O₂ molecules.", "The crystal lies 26 meV per atom above another structure of this formula, a measured one (COD 1532402) in space group Pnma. That structure has a formation energy of −3.509 eV per atom and 15.2 Å³ per atom, and is listed with 28 atoms in its primitive cell. On its own mesh of k-points, that structure's gap is 4.0 eV in r²SCAN (a full calculation may find another magnetic order, and a gap that differs by about 1 eV).", "The band gap is indirect, from X to Γ. The least direct gap lies at Γ."]}, "run_times": {"relaxation_and_ground_state": ["The learned potential PET-OMat, first guess at the structure, which DFT may not use (14 atoms): 10 s on 4 vCPUs (AMD EPYC).", "r²SCAN single point, 7 runs (spin-polarised): from 10 s (14 atoms, 4×4×4 k-mesh) to 26 s (28 atoms, 32 k-points, light settings) on 4 vCPUs (AMD EPYC), summing to 1.9 min.", "r²SCAN single point, 2 runs (14 atoms, 6×6×6 k-mesh, spin-polarised): 9 to 11 s each on 16 vCPUs (AMD EPYC).", "r²SCAN relaxation (14 atoms, 4×4×4 k-mesh, spin-polarised, 5 steps): 18 s on 4 vCPUs (AMD EPYC).", "r²SCAN single point with band energies, 2 runs (14 atoms, 6×6×6 k-mesh, spin-polarised): 16 s (bands at 51 k-points) and 21 s (bands at 8 k-points) on 16 vCPUs.", "Together these used 25 vCPU-minutes."]}}